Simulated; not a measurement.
{"formula": "TiPtCu", "space_group": "I4mm", "property": "optical response and colour of a metal", "method": {"name": "r²SCAN", "program": "dft", "known_error": "In our tests on 21 metals, its reflectance near 633 nm missed the measured one by 4 percentage points in the median, but by 19 to 28 in copper, TiN and AuAl₂, and in an earlier test by 38 in VN."}, "notes": ["The spectrum is that of independent particles, without local fields or spin–orbit coupling. The free electrons' damping isn't calculated, but taken as 0.1 eV. The transitions between bands are smeared by 0.1 eV, and their lifetimes, which would smooth peaks and dips, are left out.", "A reflectance is a flat surface's at normal incidence, and the colour is that of its mirror reflection in daylight. They and ε are means over polarisations. The film is free-standing and has that mean ε, and the sunlight is AM1.5G. The sphere is far smaller than the wavelength, and a value for a range is a mean over photon energy. The dip is the lowest clear local minimum from 390 to 750 nm, and its place is only rough.", "r²SCAN puts the filled d bands of Cu too high, so any transitions from them begin too low, in a true metal by some tenths of an eV.", "The lowest plasmon is taken as the first energy at which ε₁ rises through zero with an ε₂ under 2, or under 5 if that zero is sharp. The strongest peak of energy loss can lie far higher. Over 8 eV ε₁ often grazes zero, so the plasmon can be many eV wide, and another zero could have counted. Its energy hasn't been tested against measurement."], "values": {"unscreened_plasma_energy_of_free_electrons_eV": 3.78, "least_unscreened_plasma_energy_over_polarisations_eV": 3.27, "polarisation_of_plasmon_and_onset": "across c", "lowest_plasmon_eV": 12.56, "interband_onset_eV": 0.57, "reflectance_percent": {"450 nm": 51, "550 nm": 43, "633 nm": 45, "650 nm": 46}, "permittivity_at_633_nm": {"ε1": 8.8, "ε2": 16}, "dip_in_reflectance": {"wavelength_nm": 570, "reflectance_percent": 43}, "interband_ε2": {"0.5 eV": 0.3, "0.75 eV": 7.7, "1 eV": 22, "1.25 eV": 22, "1.5 eV": 22, "2 eV": 15, "3 eV": 29, "5 eV": 10}, "colour_CIELAB": {"L*": 72, "a*": 2, "b*": -8, "C*": 8}, "sunlight_absorbed_by_an_opaque_piece_percent": 50, "daylight_through_a_10_nm_film_percent": 27, "width_of_hyperbolic_range_eV": 0.0, "absorption_of_a_small_sphere_in_water_um2_per_um3": {"400 to 700 nm": 7.8, "700 to 1350 nm": 4.0}, "mean_interband_ε2_from_800_to_2500_nm": 16}, "structure": {"cell": {"a": 3.267, "c": 8.078}, "sites": [["Ti", "2a", 0, 0, 0], ["Pt", "2a", 0, 0, 0.3402], ["Cu", "2a", 0, 0, 0.6694]], "relaxed_in": "r²SCAN", "starting_structure": "a calculated one, made by putting other elements into a structure from the Materials Project or the Crystallography Open Database and relaxing it with the learned potential PET-OMat"}, "ground_state": {"method": "r²SCAN", "program": "dft", "energy_above_hull_meV_per_atom": 0, "magnetic_order": "none"}, "notes_on_the_results": {"notes": ["The free electrons' plasma energy is 3.78 eV (4.0 across c and 3.3 along c). The plasmon is given for light polarised across c, where the crystal conducts best. That polarisation's ε₁ first rises through zero at 0.65 eV, but with an ε₂ of 8.7 that is too damped to count as a plasmon. The lowest zero that is sharp, or has little loss, is the plasmon at 12.56 eV.", "Up to 8 eV, the mean ε₂ of the transitions between bands has local peaks of 24 at 1.1 eV and 30 at 3.0 eV. For light polarised across c, the ε₂ of the transitions between bands first reaches 1 at 0.57 eV. A clear window, in which it stays under 1 just above the plasmon, is looked for only where the plasmon lies under 5 eV.", "Between 0.5 and 5 eV, a small sphere of it in water absorbs with its most prominent peak at 0.62 eV, where its cross-section for each volume is 5.8 μm² per μm³ and ε is −3.9 + 8.7i for the polarisation that absorbs most. By 5 eV that cross-section has risen further, to 52. The sphere's plasmon needs ε₁ near −3.5 and a small ε₂.", "From 3.54 eV to 3.96 eV, ε₁ is negative for one polarisation and positive for another, and that is the widest of several such stretches. But to count as hyperbolic it has to be larger in size than ε₂ in both, and no such range is 0.05 eV wide. Within that stretch it comes nearest at 3.73 eV, where ε is −3.0 + 21i across c and 3.7 + 26i along c."]}, "run_times": {"this_property": ["r²SCAN single point with independent-particle optics (3 atoms, 1,600 k-points, 25 empty bands, k·p interpolation between the k-points): 2.2 min on 4 vCPUs (AMD EPYC)."]}}